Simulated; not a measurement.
{"formula": "Cs2NaMo3F12", "space_group": "R-3m", "property": "a calculation that gave no result", "of": {"calculation": "magnetocrystalline anisotropy", "settings": {"functional": "r2SCAN", "self-consistent": true}}, "method": {"name": "magnetocrystalline anisotropy, for the crystal as relaxed in r²SCAN+U (U = 2.7 eV on Mo)", "program": "dft"}, "notes": ["The remaining notes are on the crystal's structure and ground state.", "The gap in r²SCAN+U may be too narrow, but a U on Mo or W can also open a gap in a crystal that is really a metal.", "r²SCAN+U can choose the wrong magnetic order, or give one to a crystal that really has none."], "caution": "The crystal's structure or ground state is in some doubt; see the notes after the results.", "structure": {"cell": {"a": 7.723, "c": 19.083}, "sites": [["Cs", "6c", 0, 0, 0.3667], ["Na", "3a", 0, 0, 0], ["Mo", "9d", 0.5, 0, 0.5], ["F", "18h", 0.1343, 0.8657, 0.1847], ["F", "18h", 0.1456, 0.8544, 0.9384]], "relaxed_in": "r²SCAN+U (U = 2.7 eV on Mo)", "starting_structure": "a calculated one from the Alexandria database"}, "ground_state": {"method": "r²SCAN+U", "program": "dft", "energy_above_hull_meV_per_atom": 20, "magnetic_order": "ferromagnetic", "kind_of_order_is_decided_in_this_method": false}, "notes_on_the_results": {"notes": ["The anisotropy is not settled, since in a self-consistent run the spins cant by 85°, so that the order is no longer collinear. The finest k-mesh has 27 points, with a smearing of 0.05 eV.", "The remaining notes are on the crystal's structure and ground state.", "The magnetic order is undecided, since the lowest states are too close to rank with confidence."]}, "run_times": {"this_calculation": ["r²SCAN single point with force-theorem magnetic anisotropy, stopped by an error (18 atoms, 3×3×3 k-mesh, spin-polarised): 19 s on 16 vCPUs (Intel Xeon).", "r²SCAN single point (18 atoms, 3×3×3 k-mesh, spin-polarised): 26 s on 4 vCPUs (Intel Xeon).", "pymatgen, Ewald sums of magnetic dipoles: 1 s on 4 vCPUs (Intel Xeon).", "r²SCAN+SOC single point, 3 runs (18 atoms, 3×3×3 k-mesh): 2.0 to 93 min each on 4 vCPUs (Intel Xeon), summing to 98 min.", "Together these used 6.6 vCPU-hours."]}}